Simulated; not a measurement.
{"step": "CH2CH* → CH2* + CH*", "face": "HfSi(210)", "about": "Part of a network of reactions for the thermal atomic layer deposition of HfSi on itself. The slab was cut from the crystal at rev-vdW-DF2's lattice (a = 6.878, b = 3.778, c = 5.234 Å), and is 6.0 Å thick, with its lowest 42% of atoms held and Si outermost. In rev-vdW-DF2 it had the lowest surface energy of 39 endings of 9 low-index faces that aren't polar, each in its smallest cell, at chemical potentials midway between those of the film's equilibria with its two neighbouring solids. In rev-vdW-DF2's tests of this slab with Cl, CO and an adatom, a finer k-mesh than the energies' moved an energy of adsorption by up to 0.004 eV (0.2%), a wider cell (where the site was the same) by 0.009 eV (0.5%), and more held layers by 0.07 eV (4.1%), where the percentages are of those energies' mean size.", "method": "Plane-wave PAW DFT in our DFT code. rev-vdW-DF2 made the structures and vibrations, from starts that learned potentials proposed, and r²SCAN+rVV10, optB88-vdW and RPBE are single points on those structures. optB88-vdW is close kin to rev-vdW-DF2, so their agreement shows little, and RPBE has no dispersion, so it binds large fragments too weakly. A star marks what is adsorbed. Each fragment is alone in its cell on a clean face, where a film that grows is crowded and rough. Energies are electronic, with no zero-point energy unless they say so. The slab is Hf24Si24, with its lowest 20 atoms held, in a cell of 1.07 nm² by 22.5 Å, with a dipole correction. Its k-mesh is 2×2 shifted for structures and 3×3 for energies, which are extrapolated from a Gaussian smearing of 0.2 eV. Each energy had a search for lower electronic states. rev-vdW-DF2's also tested for a magnet, and the other methods have spin only where it found one. Wavenumbers are with the slab held still, so by the reduced mass the stretch of a bond to one of its atoms is too low, by up to about half where that atom is much the lighter. Reactants and products are each at their lowest found, and apart, from runs that aren't among those timed here. Atoms count as bonded within 1.22 times the sum of their covalent radii plus 0.1 Å, and hollows of different stacking aren't told apart.", "search": "The learned potential PET-MAD began 18 scans and 40 guesses with the bonds half made, and refined the lowest, which it also tried at 24 other places. Another learned potential climbed from 32 copies of the lowest tops. DFT tried 3 of the lowest paths, and a lower one may exist. Moves between sites and conformers are taken to be faster than the step. One calculator jumped between all these structures, which is the likely cause of any warning on its trajectory's energy.", "known_errors": ["Against 15 barriers of small molecules on Ru, Rh, Ir and NiAl, derived from measurements (three are those of functionals that match molecular beams, one of them RPBE), the mean absolute error was 0.41 eV (46% of the mean size) in rev-vdW-DF2, 0.50 (55%) in r²SCAN+rVV10, 0.35 (39%) in optB88-vdW and 0.16 (18%) in RPBE. On average rev-vdW-DF2 put the 7 from the gas 0.56 eV (77%) too low, the 5 splittings on the surface 0.29 eV (31%) too low and the 3 recombinations 0.28 eV (22%) too high. In rev-vdW-DF2, 29 differences between them of over 0.2 eV (0.87 on average) were 58% off, and 86% had the right sign. So rev-vdW-DF2 missed our pass mark (0.2 eV and 25%, with differences under 50% off and 85% right in sign). RPBE met it. Trends between faces are barely tested. No measured case had a halogen, a precursor or a large ligand, or was on Mo or a silicide.", "A random 162 steps were searched again on PET-MAD alone, about three times as hard and from another seed. In rev-vdW-DF2 its top was over 0.1 eV lower (about 14% of a typical barrier) in 24, and that much higher in 11. Only 10 of the lower ones were converged saddles that lead to the products, and those were at most 0.5 eV lower.", "As a test of the program alone, VASP made r²SCAN+rVV10 single points on the same structures for 1099 steps of smaller fragments without spin. Its barriers differed from our DFT code's by a mean 0.004 eV (0.6% of their mean size), and by at most 0.03."], "outcome": "The top is a saddle that was converged on DFT's forces, with a negative curvature along its mode. DFT relaxations from its two sides gave the structures before and after it. Those could stop at 0.05 eV/Å, so either may be a shelf and no true minimum.", "top_above_the_reactants_eV": {"rev-vdW-DF2": 1.63, "r²SCAN+rVV10": 1.75, "optB88-vdW": 1.62, "RPBE": 1.73, "range": "0.13 eV, 8% of their mean size (0.13 eV without RPBE)"}, "reaction_energy_eV": {"rev-vdW-DF2": 0.01, "r²SCAN+rVV10": -0.07, "optB88-vdW": -0.01, "RPBE": 0.12, "range": "0.19 eV, of values near zero (0.08 eV without RPBE)", "signs": "differ, but only by RPBE's"}, "rates": {"about": "By transition-state theory, at kT/h over the highest in free energy of the top and the two sides, with no tunnelling, diffusion or count of equivalent paths. Where two fragments meet, a constant is per site, and is to be multiplied by both coverages. The adsorbate's atoms vibrate harmonically on a rigid slab, with imaginary modes and those under 50 cm⁻¹ raised to that, which understates the entropy of what is loosely bound.", "°C": [200, 300, 400], "forward": {"rev-vdW-DF2_zero_point_change_to_the_top_eV": -0.1, "rev-vdW-DF2_prefactor_over_the_top_at_300_°C_per_s": "1.1e+13", "log10_rate_constant_per_s": {"rev-vdW-DF2": [-3.4, -0.4, 1.6], "r²SCAN+rVV10": [-4.6, -1.5, 0.8], "optB88-vdW": [-3.3, -0.4, 1.7], "RPBE": [-4.4, -1.3, 0.9], "range": [1.3, 1.1, 0.9], "range_without_RPBE": [1.3, 1.1, 0.9]}}, "backward": {"rev-vdW-DF2_zero_point_change_to_the_top_eV": 0.0, "rev-vdW-DF2_prefactor_over_the_top_at_300_°C_per_s": "9.2e+12", "log10_rate_constant_per_s": {"rev-vdW-DF2": [-4.3, -1.3, 0.8], "r²SCAN+rVV10": [-6.4, -3.0, -0.6], "optB88-vdW": [-4.4, -1.4, 0.8], "RPBE": [-4.2, -1.2, 0.9], "range": [2.2, 1.8, 1.5], "range_without_RPBE": [2.1, 1.7, 1.4]}}}, "in_rev-vdW-DF2": {"apart": {"CH2CH*": "C to 2 Hf and 1 Si; H to 1 Hf; C to 1 Hf", "CH2*": "C to 2 Hf and 1 Si", "CH*": "C to 2 Hf and 1 Si"}, "along_the_path": {"before": {"eV_against_the_top_on_the_structures_mesh": -1.41, "parting_C1–C3_Å": 1.42, "bonded": "C to 2 Hf and 1 Si; H to 1 Hf; C to 1 Hf"}, "top": {"eV_against_the_top_on_the_structures_mesh": 0.0, "parting_C1–C3_Å": 2.29, "bonded": "C to 2 Hf and 1 Si; C to 2 Hf"}, "after": {"eV_against_the_top_on_the_structures_mesh": -1.29, "parting_C1–C3_Å": 3.41, "bonded": "C to 2 Hf and 1 Si (×2); H to 1 Hf"}}, "at_the_top": {"bonds_to_the_slab_Å": {"C1–Si(s)": [1.85], "C1–Hf(s)": [2.33, 2.33], "C3–Hf(s)": [2.24, 2.59]}, "own_bonds_Å": {"C1–H2": 1.1, "C3–H4": 1.12, "C3–H5": 1.1}, "bader_charge_e": -1.92, "bader_charges_e": {"C1": -1.4, "H2": 0.05, "C3": -0.61, "H4": -0.0, "H5": 0.04}, "work_function_eV": {"clean": 4.4, "with_it": 4.18}, "d_band_centre_of_the_bonded_atoms_when_clean_eV": 1.4, "largest_move_of_a_slab_atom_Å": 0.26, "wavenumbers_cm-1": "449i 177 234 403 448 518 562 595 640 789 865 1317 2797 3007 3014", "structure_Å": "C1 0.00 0.00 0.92; H2 -0.09 -0.08 2.01; C3 2.02 -1.05 1.14; H4 2.64 -0.27 1.64; H5 1.69 -1.75 1.93; Hf(s) 0.94 -1.25 -0.81; Hf(s) -1.95 0.11 -0.35; Si(s) 0.32 1.62 0.08; Hf(s) 4.12 -1.01 -0.36"}}, "run_times": ["a search for a fragment's poses with the learned potential PET-MAD (53 atoms): 84 s on 16 vCPUs (AMD EPYC).", "a search for a step's saddles with the learned potential PET-MAD (53 atoms): 466 s on 16 vCPUs (AMD EPYC).", "rev-vdW-DF2 search for a saddle and its ends in our DFT code, with the learned potential PET-MAD choosing the steps (53 atoms): 508 s on 16 vCPUs (AMD EPYC).", "rev-vdW-DF2 relaxation of a slab in our DFT code (48 atoms): 69 s on 16 vCPUs (Intel Xeon).", "rev-vdW-DF2 single point on a slab in our DFT code, with a search for lower electronic states, 3 runs (48 to 53 atoms): 25 to 249 s each on 16 vCPUs (Intel Xeon).", "r²SCAN+rVV10 single point on a slab in our DFT code, with a search for lower electronic states, 2 runs (48 to 53 atoms): 90 to 225 s each on 16 vCPUs (AMD EPYC, Intel Xeon).", "optB88-vdW single point on a slab in our DFT code, with a search for lower electronic states, 2 runs (48 to 53 atoms): 50 to 62 s each on 16 vCPUs (AMD EPYC, Intel Xeon).", "RPBE single point on a slab in our DFT code, with a search for lower electronic states, 2 runs (48 to 53 atoms): 24 to 158 s each on 16 vCPUs (AMD EPYC, Intel Xeon).", "searches for saddles and their ends with a learned potential, and not DFT (53 atoms): 27 s on one shared H100.", "rev-vdW-DF2 force constants of an adsorbate by finite differences in our DFT code (53 atoms): 1,272 s on 16 vCPUs (Intel Xeon)."]}